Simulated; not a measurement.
{"formula": "NdNpO4", "space_group": "R-3m", "property": "band gap", "method": {"name": "HSE06, without phonons or spin–orbit coupling", "program": "Our DFT code (and our DFT code for the ground state's spin–orbit coupling)", "known_error": "We have no test on such magnets, and in our tests on four magnetic dioxides of actinides HSE06 missed the measured gap by 0.3 eV on average."}, "notes": ["The least direct gap is taken within one spin.", "Real 4f levels can lie within the gap, and absorb light below it.", "Spin–orbit coupling, which is left out, splits a partly filled f shell, and may change this gap markedly.", "Coordinates of k are in the reciprocal axes of the conventional cell.", "The remaining notes are on the crystal's structure and ground state.", "Nd is calculated as trivalent, with its 4f electrons held in the core, so their moment and levels are left out. Its PAW file is pslibrary's, regenerated with an added f projector that was set by agreement with VASP.", "A partly filled 5f shell has several states in r²SCAN, and a calculation can end in one that is up to 0.1 eV per atom above the lowest, with another gap and another ranking of the magnetic orders.", "The ground state's moments on neptunium are the spins alone, without the orbital moments that spin–orbit coupling brings. The real moments on neptunium, and their order, may be quite different, or they may vanish.", "r²SCAN puts the filled 5f levels of neptunium too high and the empty ones too low, so the real gap may be much wider than r²SCAN's, as it was by 1.5 to 2 eV in our tests of three dioxides.", "r²SCAN can choose the wrong magnetic order, or give one to a crystal that really has none."], "caution": "The crystal's structure or ground state is in some doubt; see the notes after the results.", "values": {"band_gap_eV": 2.34, "gap_type": "indirect", "valence_top_at": "Γ", "conduction_bottom_at": "zone-boundary point k = (0.5, 0, 0.5)", "least_direct_gap_eV": 2.48, "least_direct_gap_at": "zone-boundary point k = (0, 0, 1.5)", "band_gap_with_spin_orbit_eV": null}, "structure": {"cell": {"a": 3.91, "c": 18.325}, "sites": [["Nd", "3a", 0, 0, 0], ["Np", "3b", 0, 0, 0.5], ["O", "6c", 0, 0, 0.1345], ["O", "6c", 0, 0, 0.3844]], "relaxed_in": "r²SCAN", "starting_structure": "a calculated one from the Open Quantum Materials Database"}, "ground_state": {"method": "r²SCAN", "program": "Our DFT code, and our DFT code for spin–orbit coupling", "energy_above_hull_meV_per_atom": 0, "band_gap_eV": 0.52, "band_gap_with_spin_orbit_eV": 0.4, "magnetic_order_without_4f_moments": "ferromagnetic", "kind_of_order_is_decided_in_this_method": false}, "notes_on_the_results": {"notes": ["Both edges belong to the majority spin.", "HSE06 with spin–orbit coupling isn't set up here for magnets. The change that the coupling makes in r²SCAN would leave a gap of 2.22 eV, but what it does to this partly filled shell there needn't hold in HSE06.", "The remaining notes are on the crystal's structure and ground state.", "Learned potentials relaxed some other structures of this formula and put them higher, and DFT didn't calculate them, so one may still be lower.", "The gap depends on the magnetic order: on the k-points of the final runs in r²SCAN, an order with opposed spins at +5.7 meV per Np has a gap about 0.5 eV wider than the given order's.", "A distortion to a lower symmetry strains the crystal by up to 1.5% and shifts atoms by up to 0.02 Å, which is averaged out in the structure that is given.", "The earlier builds can't add it with PAW files that hold 4f electrons in the core. The runs started from the ground state's moments, but not from its filling of the f orbitals, and may have ended in another. The two runs' gaps are 0.49 eV with the coupling and 0.61 eV without it, and the gap that is given adds that change to the ground state's own. The run with the coupling was started afresh, and also from the state without it. They ended up to 5.9 meV per atom apart, and the lowest is given, though there may be lower states. The spins' common axis was held where it started, and another may be lower in energy."]}, "run_times": {"this_property": ["Our DFT code, HSE06 single point with band energies, 2 runs (6 atoms, 96 k-points, bands at 3 k-points, spin-polarised): 79 s to 6.5 min each on 16 vCPUs.", "Our DFT code, PBEsol+U single point, 2 runs (6 atoms, 32 k-points, spin-polarised): 10 to 22 s each on 4 vCPUs (Intel Xeon).", "Our DFT code, PBEsol+U search for the lowest filling of the orbitals (6 atoms, 32 k-points, spin-polarised, light settings): 56 s on 4 vCPUs (Intel Xeon).", "Together these used 2.2 vCPU-hours."]}}